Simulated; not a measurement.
{"property": "core-level binding energies and their shifts (XPS)", "surface": "bare Cu(111)", "species": "SH (sulfanyl radical), adsorbed whole. Its S is bonded to 3 Cu of the surface, in a hollow with an atom of the next layer beneath it.", "structure_from": "r²SCAN+rVV10 in our DFT code relaxed it, after a search with a learned potential. It's the lowest structure found in which the adsorbate stays whole, and its reactions, which may lead lower, weren't searched for. In that functional it lies at -2.91 eV from the clean slab and the free adsorbate.", "series": ["Core levels after adsorption of SH on the metals, nitrides and oxides that meet in selective deposition, changing the surface"], "slab": "The slab was cut from the bulk crystal, with 4 atomic layers. The lowest 2 are held at the bulk's places. Here its cell has 64 Cu, S and H in all, on 0.88 nm², which makes 1.14 of the added species per nm².", "definition": "A binding energy is the energy that takes one electron out of that atom's core shell, with the other electrons relaxed and the nuclei held, as in the main line of an X-ray photoelectron spectrum (XPS). It counts from the Fermi level. For a shift from a gas, the clean face's work function is added. A shift is this line less the other, so that a positive one is a higher binding energy. Its initial-state part is the change in the depth of the shell's Kohn–Sham level without a hole, and its final-state part is the rest, which is negative where the hole is better screened. Satellites, multiplets and vibrations are left out.", "method": "Plane-wave PAW DFT in VASP 6.6.1, in r²SCAN, RPBE and PBEsol, all on that one structure, with a cutoff of 450 eV, real-space projectors, Gaussian smearing of 0.15 eV, a shifted 4×4 mesh, and the Coulomb kernel cut off across the vacuum. The PAW files are Cu, S_GW and H. Each energy is the difference of two self-consistent total energies, with and without the hole (ΔSCF). The hole is spherical and has no spin, and the rest of the core is frozen. The runs have no spin. The electron goes to the Fermi level. Our own classical correction, for a charge and its mirror image with the calculated dipole, takes out the repulsion of the hole's periodic images. Charges are Bader's, from critic2, and count the hole's own. They're only a rough guide to a shift, since a hole makes its atom's basin swell, and the border between two atoms of one element moves easily. So a species' gain of Bader electrons overstates what the hole draws from the slab, most of all where its atom is bonded to the surface. A bond here is a distance within about 0.4 Å of the sum of two covalent radii.", "scale": "The calculation gives only differences, so each functional is made to match one measured line of each element, which no shift depends on: S 2p3/2 at 170.2 eV in H2S gas (as given by Jolly, 1980); Cu 2p3/2 at 932.7 eV from the Fermi level in copper (as given by the X-Ray Data Booklet).", "known_errors": "Our lab check was on faces of metals, clean and with atoms or small molecules. r²SCAN missed 19 measured shifts of the substrate's own top atoms by 0.07 eV on average, or 20% of their mean size (RPBE by 0.06 eV and PBEsol by 0.06 eV), and by 0.1 at most, and had the right sign in 15 of the 15 of 0.2 eV or more. It missed 34 binding energies by 0.20 eV on average, or 0.05% (RPBE by 0.26 eV and PBEsol by 0.27 eV), and by 0.7 at most. In a change of those from one species or surface to another it missed by 0.29 eV, or 23% of the changes' mean size. That met our own marks. On the molecules by which we chose the PAW files, r²SCAN's shifts differed on average from those of all-electron PySCF, whose whole core relaxes, by 0.29 eV for S (6%; 6 molecules; 0.05 eV in the final-state part alone) and 0.09 eV for Cu (16%; 3 molecules; 0.10 eV in the final-state part alone). In tests on Al, Cu or Ru, a line moved by 0.02 eV on average and 0.07 at most with the holes twice as far apart, at the same coverage (6 holes, in PBEsol); by 0.01 eV on average and 0.02 at most with a finer k-mesh (6 holes, in PBEsol); by 0.04 eV on average and 0.14 at most with a cutoff of 600 eV and exact projectors (6 holes, in r²SCAN). At the top of a tall species the holes' distance moved one by 0.11 eV. No thicker slab of a metal was tested. No shift of a surface species from a free molecule was checked against measurements, and such a one also has the error of the face's vacuum level. The lines are for this coverage, and include the field of the species in the other cells. In three PBEsol tests outside metals, a quarter of the coverage moved a line by 0.14 to 0.37 eV, or 14 to 27% of the species' change to the vacuum level. A line also depends on its structure: bonds 0.02 Å shorter moved one molecule's Hf 4f by 0.22 eV.", "substrate": {"about": "Its own lines are of a hole in a supercell of 64 atoms of the bulk crystal, at the slab's calculated lattice. The scales' crystals have lattices of their own, so even a pure metal's line can differ a little from the one that sets its scale.", "binding_energy_eV": {"Cu 2p3/2": {"r²SCAN": 932.8, "RPBE": 932.81, "PBEsol": 932.81}}, "clean_face's_work_function_eV": {"r²SCAN": 4.85, "RPBE": 4.61, "PBEsol": 4.92}, "work_function_with_the_species_in_r²SCAN_eV": 4.78}, "lines": [{"line": "S 2p3/2", "atom": "S1", "which_is": "S in SH, bonded to H, and to 3 Cu of the surface", "atoms_like_it_with_itself": 1, "bond_lengths_ang": {"H": [1.36], "surface Cu": [2.27, 2.27, 2.65]}, "height_over_the_clean_face's_outermost_heavy_atom_ang": 1.9, "binding_energy_eV": {"r²SCAN": 161.97, "RPBE": 162.03, "PBEsol": 162.05}, "shifts": [{"from": "free H2S's S bonded to 2 H", "eV": {"r²SCAN": -3.38, "RPBE": -3.56, "PBEsol": -3.23}, "initial-state_part_in_r²SCAN_eV": 0.77, "final-state_part_in_r²SCAN_eV": -4.15}], "in_r²SCAN": {"bader_charge_without_and_with_the_hole_e": [-0.34, -0.35], "species'_gain_of_bader_electrons_with_the_hole": 0.7, "correction_for_the_hole's_images_already_included_eV": -0.01}}, {"line": "Cu 2p3/2", "atom": "Cu2", "which_is": "surface Cu bonded to 9 Cu, and to S of the species", "atoms_like_it_with_itself": 3, "bond_lengths_ang": {"Cu": "2.49 to 2.61", "species S": [2.27]}, "height_over_the_clean_face's_outermost_heavy_atom_ang": 0.1, "binding_energy_eV": {"r²SCAN": 932.74, "RPBE": 932.76, "PBEsol": 932.76}, "shifts": [{"from": "the substrate's own line", "eV": {"r²SCAN": -0.06, "RPBE": -0.05, "PBEsol": -0.05}, "initial-state_part_in_r²SCAN_eV": -0.03, "final-state_part_in_r²SCAN_eV": -0.03}], "in_r²SCAN": {"bader_charge_without_and_with_the_hole_e": [0.11, 0.61], "range_of_the_like_atoms'_initial-state_shifts_from_this_one_eV": [-0.26, 0.0], "correction_for_the_hole's_images_already_included_eV": 0.0}}], "agreement_of_the_functionals": {"shifts_whose_sign_they_agree_on": 1, "shifts_whose_sign_they_disagree_on": 0, "other_shifts_within_0.1_eV_of_zero_in_one_or_more": 1, "their_mean_span": "0.17 eV, or 10% of the shifts' mean size"}, "clean_face's_top_atoms'_binding_energies_in_r²SCAN_eV": ["Cu bonded to 9 Cu, 0.0 Å deep: 932.48", "Cu bonded to 12 Cu, 2.0 Å deep: 932.77"], "structure": {"about": "In Å, with z along the outward normal. The atoms with lines are numbered, and the rest of the species and the slab's nearest atoms follow.", "cell_ang": [[10.07, 0.0, 0.0], [-5.035, 8.721, 0.0], [0.0, 0.0, 19.0]], "atoms": ["S1 0.00 0.00 0.00", "Cu2 0.35 1.30 -1.83", "H 1.16 -0.67 0.27", "Cu 1.60 -0.92 -1.90", "Cu -0.95 -0.96 -1.83", "Cu 1.59 3.47 -1.91", "Cu 1.58 1.99 -3.91", "Cu -0.94 3.46 -1.91", "Cu 2.87 1.28 -1.92", "Cu -0.91 1.98 -3.92", "Cu 0.32 -0.19 -3.92", "Cu -2.23 1.29 -1.93", "Cu 0.32 -3.13 -1.92", "Cu 0.33 4.17 -3.93", "Cu 2.84 -0.19 -3.93"]}, "run_times": ["the ground state of a slab in VASP, in PBEsol and then RPBE and then r²SCAN (66 atoms): 1,418 s on 16 vCPUs (Intel Xeon).", "a core hole of a slab in VASP, in PBEsol and then RPBE and then r²SCAN, 2 runs (66 atoms): 1,038 to 1,258 s each on 16 vCPUs (AMD EPYC)."]}